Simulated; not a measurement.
{"formula": "Zr2Rh5AlB2", "space_group": "P4/mbm", "property": "optical response and colour of a metal", "method": {"name": "r²SCAN", "program": "dft", "known_error": "In our tests on 21 metals, its reflectance near 633 nm missed the measured one by 4 percentage points in the median, but by 19 to 28 in copper, TiN and AuAl₂, and in an earlier test by 38 in VN."}, "notes": ["The spectrum is that of independent particles, without local fields or spin–orbit coupling. The free electrons' damping isn't calculated, but taken as 0.1 eV. The transitions between bands are smeared by 0.1 eV, and their lifetimes, which would smooth peaks and dips, are left out.", "A reflectance is a flat surface's at normal incidence, and the colour is that of its mirror reflection in daylight. They and ε are means over polarisations. The film is free-standing and has that mean ε, and the sunlight is AM1.5G. The sphere is far smaller than the wavelength, and a value for a range is a mean over photon energy. The dip is the lowest clear local minimum from 390 to 750 nm, and its place is only rough.", "The lowest plasmon is taken as the first energy at which ε₁ rises through zero with an ε₂ under 2, or under 5 if that zero is sharp. The strongest peak of energy loss can lie far higher. Over 8 eV ε₁ often grazes zero, so the plasmon can be many eV wide, and another zero could have counted. Its energy hasn't been tested against measurement."], "caution": "Some of these results are doubtful; see the notes after them.", "values": {"unscreened_plasma_energy_of_free_electrons_eV": 4.03, "least_unscreened_plasma_energy_over_polarisations_eV": 1.9, "polarisation_of_plasmon_and_onset": "along c", "lowest_plasmon_eV": 13.99, "interband_onset_eV": null, "reflectance_percent": {"450 nm": 43, "550 nm": 50, "633 nm": 53, "650 nm": 53}, "permittivity_at_633_nm": {"ε1": 3.3, "ε2": 21}, "dip_in_reflectance": {"wavelength_nm": 460, "reflectance_percent": 43}, "interband_ε2": {"0.5 eV": 26, "0.75 eV": 28, "1 eV": 22, "1.25 eV": 22, "1.5 eV": 26, "2 eV": 21, "3 eV": 16, "5 eV": 13}, "colour_CIELAB": {"L*": 76, "a*": 1, "b*": 7, "C*": 7}, "sunlight_absorbed_by_an_opaque_piece_percent": 46, "daylight_through_a_10_nm_film_percent": 25, "width_of_hyperbolic_range_eV": 0.0, "absorption_of_a_small_sphere_in_water_um2_per_um3": {"400 to 700 nm": 13, "700 to 1350 nm": 4.7}, "mean_interband_ε2_from_800_to_2500_nm": 25}, "structure": {"cell": {"a": 9.213, "c": 3.164}, "sites": [["Zr", "4g", 0.1757, 0.6757, 0], ["Rh", "2c", 0, 0.5, 0.5], ["Rh", "8j", 0.0701, 0.2172, 0.5], ["Al", "2a", 0, 0, 0], ["B", "4g", 0.3771, 0.8771, 0]], "relaxed_in": "r²SCAN", "starting_structure": "a calculated one from the Alexandria database"}, "ground_state": {"method": "r²SCAN", "program": "dft", "energy_above_hull_meV_per_atom": 48, "magnetic_order": "none"}, "notes_on_the_results": {"notes": ["The free electrons' plasma energy is 4.03 eV (1.9 across c and 6.4 along c). The plasmon is given for light polarised along c, where the crystal conducts best. That polarisation's ε₁ first rises through zero at 1.63 eV, but with an ε₂ of 17 that is too damped to count as a plasmon. The lowest zero that is sharp, or has little loss, is the plasmon at 13.99 eV.", "Up to 8 eV, the mean ε₂ of the transitions between bands has a local peak of 27 at 1.4 eV. For light polarised along c, the ε₂ of the transitions between bands is already over 1 at 0.3 eV, the lowest energy that is looked at, so no onset is given. A clear window, in which it stays under 1 just above the plasmon, is looked for only where the plasmon lies under 5 eV.", "At 633 nm, depending on the polarisation, it reflects 52% across c and 54% along c, a contrast of 2 points.", "The absorption of a small sphere of it in water has no strong, clear peak between 0.5 and 5 eV, but rises to 39 μm² per μm³ by 5 eV. The sphere's plasmon needs ε₁ near −3.5 and a small ε₂.", "From 0.31 eV to 1.63 eV, ε₁ is negative for one polarisation and positive for another, and that is the widest of several such stretches. But to count as hyperbolic it has to be larger in size than ε₂ in both, and no such range is 0.05 eV wide. Within that stretch it comes nearest at 0.60 eV, where ε is 25 + 32i across c and −92 + 37i along c.", "Its free electrons move almost only along one direction. Such a metal often opens a gap by a Peierls distortion, which needs a larger cell or less symmetry than the relaxation allows."]}, "run_times": {"this_property": ["r²SCAN single point with independent-particle optics (20 atoms, 224 k-points, 112-point k-mesh for the optics, 278 bands, k·p interpolation between the k-points): 4.9 min on 4 vCPUs (Intel Xeon)."]}}